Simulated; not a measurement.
{"formula": "Cu2GaAlTe4", "space_group": "I-4", "property": "point defect", "of": {"defect": "Al on Ga's site"}, "method": {"name": "HSE06 supercell at one k-point, with the atoms held where r²SCAN+rVV10 left them after a search in PBEsol, and corrected for its size", "program": "VASP 6.6.1, with our DFT code for the band gap and the permittivities, and pydefect 0.10.1 for the correction", "known_error": "This sort of defect wasn't checked systematically, but donors' levels deeper than 0.1 eV were 0.3 eV from measured ones on average, and anion vacancies' 0.5 eV."}, "notes": ["Charges from +2 to −2 were calculated, in a supercell of 48 atoms whose images lie 11.2 Å apart. There, at one mean-value k-point, away from Γ, VASP relaxed 13 defect structures with PBEsol, and then, with r²SCAN+rVV10, the best at each charge that the defect held. A relaxation stops, often at its first step in the second functional, once it is predicted to gain under 4 meV more in the first or 8 meV in the second, and that gain is counted. One that runs out of steps may have up to 50 meV left. The size correction (after Kumagai and Oba) uses a static permittivity of 11.4 to 12.0 by axis.", "An electron that might trap itself beside it wasn't sought. Only the nearest neighbours are listed, so longer bonds may be left out.", "The remaining notes are on the crystal's structure and ground state.", "r²SCAN+rVV10 puts Cu's and Ag's filled d levels too high, so such a compound's gap is typically 0.6 to 1.1 eV too narrow, and can close.", "With spin–orbit coupling a gap in r²SCAN+rVV10 is usually too narrow, so it needn't be nearer the real one than the gap without."], "values": {"host_band_gap_eV": 1.59, "stable_charges": [0], "transition_levels": []}, "structure": {"cell": {"a": 6.009, "c": 11.95}, "sites": [["Cu", "2a", 0, 0, 0], ["Cu", "2c", 0, 0.5, 0.25], ["Ga", "2b", 0, 0, 0.5], ["Al", "2d", 0, 0.5, 0.75], ["Te", "8g", 0.2395, 0.2497, 0.1253]], "relaxed_in": "r²SCAN+rVV10", "starting_structure": "a calculated one from the Open Quantum Materials Database"}, "ground_state": {"method": "r²SCAN+rVV10", "program": "our DFT code", "energy_above_hull_meV_per_atom": 1, "magnetic_order": "none"}, "notes_on_the_results": {"notes": ["VASP then ran HSE06 on one of the defect's structures and on the perfect cell, with the atoms held. Those are the states that were stable in r²SCAN or might become so, and the hybrid hasn't tested any other charge. The valence-band top is the perfect cell's highest level, moved by r²SCAN's step from its k-point to the true top, and the gap of 1.6 eV is HSE06's by our DFT code. These values leave out spin–orbit coupling, which narrows the ground state's gap by 0.16 eV.", "The defect is neutral at every Fermi level, with no level found in the gap. No positive state was found to be stable in the gap. No negative state was found to be stable in the gap.", "Counting from the valence-band top, the study from r²SCAN+rVV10's energies, in the same gap, has no level in the gap.", "At a charge of 0, it has 4 Te at 2.63 Å, where Ga had 4 Te at 2.64 Å."]}, "run_times": {"this_property": ["Our DFT code, r²SCAN single point, 2 runs (8 atoms): 13 s (4×4×4 k-mesh) and 22 s (200 k-points) on 4 vCPUs.", "Our DFT code, r²SCAN single point with band energies, 3 runs (8 atoms): from 12 s (5×5×5 k-mesh, bands at 4 k-points) to 27 s (4×4×4 k-mesh, bands at 62 k-points) on 4 vCPUs (AMD EPYC), summing to 55 s.", "Our DFT code, HSE06 single point with band energies (8 atoms, 75 k-points, bands at 4 k-points): 96 s on 16 vCPUs (AMD EPYC).", "Our DFT code, r²SCAN DFPT Γ-point phonons, permittivity and Born charges with their ground state (8 atoms, 5×5×5 k-mesh, 8×8×8 k-mesh for the density and further k-points of its own for the field's response): 89 s on 16 vCPUs (AMD EPYC).", "pydefect, finite-size charge corrections, 13 runs: 2 to 4 s each on 4 vCPUs, summing to 28 s.", "Its runs, timed or not, include those on the perfect crystal, and the semilocal search for the defect's structures."]}}